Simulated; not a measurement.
{"formula": "Ba2Sn", "space_group": "Pnma", "property": "point defect", "of": {"defect": "Gd on Ba's site", "site": ["Ba", "4c", 0.1533, 0.25, 0.5795]}, "method": {"name": "HSE06 supercell at one k-point, with the atoms held where r²SCAN left them after a search in PBEsol, and corrected for its size, with the 4f electrons of Gd held in the core, as many as Gd³⁺ has", "program": "VASP 6.6.1, with our DFT code for the band gap and the permittivities, and pydefect 0.10.1 for the correction", "known_error": "This sort of defect wasn't checked systematically, but donors' levels deeper than 0.1 eV were 0.3 eV from measured ones on average, and anion vacancies' 0.5 eV; any level at which the 4f shell of Gd gains or loses an electron is missing, and so is any charge that needs one."}, "notes": ["Only the nearest neighbours are listed, so longer bonds may be left out.", "A shallow level's depth isn't the hybrid's own, since the model takes its mass and permittivity from the study in r²SCAN."], "caution": "Some of these results are doubtful; see the notes after them.", "structure": {"cell": {"a": 8.816, "b": 5.672, "c": 10.656}, "sites": [["Ba", "4c", 0.0202, 0.25, 0.178], ["Ba", "4c", 0.1533, 0.25, 0.5795], ["Sn", "4c", 0.2491, 0.25, 0.8975]], "relaxed_in": "r²SCAN", "starting_structure": "a calculated one from the Materials Project"}, "values": {"host_band_gap_eV": 0.36, "stable_charges": [1, 0], "further_charges_may_be_stable": true, "transition_levels": [{"charges": "+1/0", "above_valence_band_eV": 0.36, "below_conduction_band_eV": 0.0, "kind": "shallow donor"}]}, "ground_state": {"method": "r²SCAN", "program": "our DFT code", "energy_above_hull_meV_per_atom": 0, "magnetic_order": "none"}, "notes_on_the_results": {"notes": ["Charges from +1 to −1 were calculated, in a supercell of 48 atoms whose images lie 13.8 Å apart. There, at one mean-value k-point, away from Γ, VASP relaxed eleven defect structures with PBEsol, and then, with r²SCAN, the best at each charge that the defect held. A relaxation stops, often at its first step in the second functional, once it is predicted to gain under 4 meV more in the first or 8 meV in the second, and that gain is counted. One that runs out of steps may have up to 50 meV left. The size correction (after Kumagai and Oba) uses a static permittivity of 23 to 30 by axis, from our DFT code's perturbation theory with r²SCAN. That functional gives this crystal a direct gap of only 0.25 eV, so the permittivity is a rough one, from a coarse k-mesh that avoids the points of high symmetry. Of two sites it is on the one that is lowest at a charge of +1, by 0.70 eV in PBEsol. Its other charges were started only there, and on another site its levels may differ.", "VASP then ran HSE06 on two of the defect's structures and on the perfect cell, with the atoms held. Those are the states that were stable in r²SCAN or might become so, and the hybrid hasn't tested any other charge. The valence-band top is the perfect cell's highest level, moved by r²SCAN's step from its k-point to the true top, and the gap of 0.4 eV is HSE06's by our DFT code. These values leave out spin–orbit coupling, which hardly changes the ground state's gap.", "As the Fermi level rises through the gap, the defect's charge goes from +1 to 0. (+1/0) is shallow: no deeper state of its electron was found, and a hydrogen-like model with a calculated band mass of 0.27 free-electron masses binds it by under 0.01 eV. No negative state was found to be stable in the gap.", "Counting from the valence-band top, the study from r²SCAN's energies, in the same gap, has (+1/0) shallow, under 0.01 eV from the conduction-band bottom by a hydrogen-like model.", "At a charge of +1, it has 4 Sn at 3.21 to 3.24 Å and 5 Ba at 4.03 to 4.26 Å, where Ba had 4 Sn at 3.49 to 3.57 Å and 5 Ba at 4.13 to 4.24 Å.", "In HSE06 some of the charge is in a band at a charge of 0, so that state is left out.", "The 4f electrons of Gd are held in the core, so any band edge, level or trapping that they would bring is left out. At a charge of −1 the extra electrons spread widely from each of the search's usual starting structures that settled in PBEsol, whose conduction band lies too low. So four distorted starting structures were relaxed again at a k-point where that band lies 0.12 eV higher. None gave a settled structure with those electrons localised in the gap. A DX centre isn't ruled out.", "These further numbers aren't settled. A state at a charge of 0 isn't counted, since some of the charge is in a band. If it is counted, then by HSE06's own states, at +1 and 0, (+1/0) lies 0.24 eV inside the conduction band. The energy of so spread an electron depends on the cell. At its one k-point, the perfect crystal's lowest empty level lies 0.38 eV above the conduction-band bottom, and the electron gains up to 0.06 eV by exchange with itself.", "The remaining notes are on the crystal's structure and ground state.", "In r²SCAN, a gap as narrow as this crystal's is often half the real one, or less."]}, "run_times": {"this_property": ["Our DFT code, r²SCAN single point, 2 runs (12 atoms): 11 s (24 k-points) and 22 s (90 k-points) on 4 vCPUs (AMD EPYC).", "Our DFT code, HSE06 single point with band energies, 2 runs (12 atoms, 45 k-points): 2.4 min (bands at 3 k-points) and 3.1 min (bands at 7 k-points) on 32 vCPUs (AMD EPYC).", "Our DFT code, r²SCAN single point with band energies (12 atoms, 54 k-points, bands at 4 k-points): 16 s on 4 vCPUs (AMD EPYC).", "Our DFT code, r²SCAN DFPT permittivity and Born charges with their ground state (12 atoms, 16 k-points): 3.3 min on 16 vCPUs (AMD EPYC).", "Our DFT code, r²SCAN DFPT Γ-point phonons with their ground state (12 atoms, 16 k-points): 5.2 min on 16 vCPUs (AMD EPYC).", "pydefect, finite-size charge corrections, 11 runs: 2 s each on 4 vCPUs (Intel Xeon), summing to 22 s.", "Its runs, timed or not, include those on the perfect crystal, and the semilocal search for the defect's structures."]}}